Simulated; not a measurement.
{"series": "surface segregation, as the dopant changes (its sublattice: cation sites; crystal: GaN; face: (10-10); cover: none; strain: strained by −3.0% in its plane)", "what_changes": "the dopant", "about": "These values are gathered from the members' own records, and the series may have further members that aren't given here. A pair of members is compared in the methods that have both. The methods disagree on it if two put it in opposite orders, each by more than any stated margin, and it's otherwise too close to tell if one is within that margin. Signs are counted likewise. A percentage is null where the mean size is within the margin. Agreement between methods doesn't show that they're right.", "quantities": [{"quantity": "the segregation energy from a deep layer to the lowest site in the outermost layer of the atoms that it replaces, with any cover left in place, in eV", "methods_and_checks": ["Plane-wave PAW DFT on slabs in the DFT code, with no zero-point terms. The structures were relaxed with r²SCAN+rVV10, and any other method is a single point on those. This sort of step missed our check against measurements. Against 6 measured segregation enthalpies on Si(001) and Ge(001), r²SCAN+rVV10 was off by 0.29 eV on average (53% of their mean size), and too low in 4. On the same structures the error was 0.30 eV (53%) in HSE06-D3(BJ), 0.26 eV (47%) in rev-vdW-DF2, 0.28 eV (51%) in RPBE. Of 9 differences over 0.3 eV between those cases, r²SCAN+rVV10 had the right sign in 8, and was off by 0.39 eV (72%) on average. The references are all one laboratory's, from growth that may not have reached equilibrium, and no compound was checked. RPBE has no dispersion term, so can put a state that dispersion binds, as it does a large adsorbed molecule, far too high. The methods' agreement is therefore also counted without it. "], "members": [{"member": "Al", "r²SCAN+rVV10": 0.36, "HSE06-D3(BJ)": 0.39, "rev-vdW-DF2": 0.4, "RPBE": 0.44, "ωB97M-V": 0.33}, {"member": "In", "r²SCAN+rVV10": -0.46, "HSE06-D3(BJ)": -0.37, "rev-vdW-DF2": -0.52, "RPBE": -0.52, "ωB97M-V": -0.33}, {"member": "Mg", "note": "The program warned of one of its states in HSE06-D3(BJ).", "r²SCAN+rVV10": -1.22, "HSE06-D3(BJ)": -1.67, "rev-vdW-DF2": -0.84, "RPBE": -0.76}, {"member": "Si", "note": "Its own record lists a doubt. Its deep reference's carrier is trapped far from the dopant, so the value depends on that depth.", "r²SCAN+rVV10": -0.22, "HSE06-D3(BJ)": -0.23, "rev-vdW-DF2": -0.04, "RPBE": -0.04}], "agreement": {"margin": 0.03, "all methods but RPBE": {"on_each_member's_sign": {"agree": 4, "disagree": 0}, "on_each_pair's_order": {"agree": 6, "disagree": 0}}, "all methods": {"on_each_member's_sign": {"agree": 4, "disagree": 0}, "on_each_pair's_order": {"agree": 6, "disagree": 0}}, "HSE06-D3(BJ) against r²SCAN+rVV10": {"on_each_member's_sign": {"agree": 4, "disagree": 0}, "on_each_pair's_order": {"agree": 6, "disagree": 0}, "mean_difference": -0.085, "mean_absolute_difference_as_percent_of_the_mean_size": 25.7, "mean_absolute_difference_in_changes_between_members_as_percent_of_their_mean_size": 33.3}, "rev-vdW-DF2 against r²SCAN+rVV10": {"on_each_member's_sign": {"agree": 4, "disagree": 0}, "on_each_pair's_order": {"agree": 6, "disagree": 0}, "mean_difference": 0.135, "mean_absolute_difference_as_percent_of_the_mean_size": 29.2, "mean_absolute_difference_in_changes_between_members_as_percent_of_their_mean_size": 29.3}, "ωB97M-V against r²SCAN+rVV10": {"on_each_member's_sign": {"agree": 2, "disagree": 0}, "on_each_pair's_order": {"agree": 1, "disagree": 0}, "mean_difference": 0.05, "mean_absolute_difference_as_percent_of_the_mean_size": 19.5, "mean_absolute_difference_in_changes_between_members_as_percent_of_their_mean_size": 19.5}, "RPBE against r²SCAN+rVV10": {"on_each_member's_sign": {"agree": 4, "disagree": 0}, "on_each_pair's_order": {"agree": 6, "disagree": 0}, "mean_difference": 0.165, "mean_absolute_difference_as_percent_of_the_mean_size": 34.5, "mean_absolute_difference_in_changes_between_members_as_percent_of_their_mean_size": 33.3}}}, {"quantity": "the segregation energy from a deep layer to the lowest site in the second outermost layer of the atoms that it replaces, with any cover left in place, in eV", "methods_and_checks": ["Plane-wave PAW DFT on slabs in the DFT code, with no zero-point terms. The structures were relaxed with r²SCAN+rVV10, and any other method is a single point on those. This sort of step missed our check against measurements. Against 6 measured segregation enthalpies on Si(001) and Ge(001), r²SCAN+rVV10 was off by 0.29 eV on average (53% of their mean size), and too low in 4. On the same structures the error was 0.30 eV (53%) in HSE06-D3(BJ), 0.26 eV (47%) in rev-vdW-DF2, 0.28 eV (51%) in RPBE. Of 9 differences over 0.3 eV between those cases, r²SCAN+rVV10 had the right sign in 8, and was off by 0.39 eV (72%) on average. The references are all one laboratory's, from growth that may not have reached equilibrium, and no compound was checked. RPBE has no dispersion term, so can put a state that dispersion binds, as it does a large adsorbed molecule, far too high. The methods' agreement is therefore also counted without it. "], "members": [{"member": "Al", "r²SCAN+rVV10": -0.07, "HSE06-D3(BJ)": -0.07, "rev-vdW-DF2": -0.05, "RPBE": -0.02, "ωB97M-V": -0.09}, {"member": "In", "r²SCAN+rVV10": 0.03, "HSE06-D3(BJ)": 0.05, "rev-vdW-DF2": 0.0, "RPBE": -0.03, "ωB97M-V": 0.06}, {"member": "Mg", "note": "The program warned of one of its states in HSE06-D3(BJ).", "r²SCAN+rVV10": 0.01, "HSE06-D3(BJ)": -0.21, "rev-vdW-DF2": 0.06, "RPBE": 0.05}, {"member": "Si", "note": "Its own record lists a doubt. Its deep reference's carrier is trapped far from the dopant, so the value depends on that depth.", "r²SCAN+rVV10": -1.27, "HSE06-D3(BJ)": -1.34, "rev-vdW-DF2": -1.14, "RPBE": -1.11}], "agreement": {"margin": 0.03, "all methods but RPBE": {"on_each_member's_sign": {"agree": 2, "disagree": 1, "too_close_to_tell": 1}, "on_each_pair's_order": {"agree": 4, "disagree": 2}}, "all methods": {"on_each_member's_sign": {"agree": 1, "disagree": 1, "too_close_to_tell": 2}, "on_each_pair's_order": {"agree": 3, "disagree": 2, "too_close_to_tell": 1}}, "HSE06-D3(BJ) against r²SCAN+rVV10": {"on_each_member's_sign": {"agree": 2, "disagree": 0, "too_close_to_tell": 2}, "on_each_pair's_order": {"agree": 4, "disagree": 1, "too_close_to_tell": 1}, "mean_difference": -0.0675, "mean_absolute_difference_as_percent_of_the_mean_size": 22.5, "mean_absolute_difference_in_changes_between_members_as_percent_of_their_mean_size": 19.8}, "rev-vdW-DF2 against r²SCAN+rVV10": {"on_each_member's_sign": {"agree": 2, "disagree": 0, "too_close_to_tell": 2}, "on_each_pair's_order": {"agree": 5, "disagree": 0, "too_close_to_tell": 1}, "mean_difference": 0.0425, "mean_absolute_difference_as_percent_of_the_mean_size": 16.7, "mean_absolute_difference_in_changes_between_members_as_percent_of_their_mean_size": 12.8}, "ωB97M-V against r²SCAN+rVV10": {"on_each_member's_sign": {"agree": 1, "disagree": 0, "too_close_to_tell": 1}, "on_each_pair's_order": {"agree": 1, "disagree": 0}, "mean_difference": 0.005, "mean_absolute_difference_as_percent_of_the_mean_size": 50.0, "mean_absolute_difference_in_changes_between_members_as_percent_of_their_mean_size": 50.0}, "RPBE against r²SCAN+rVV10": {"on_each_member's_sign": {"agree": 1, "disagree": 0, "too_close_to_tell": 3}, "on_each_pair's_order": {"agree": 4, "disagree": 0, "too_close_to_tell": 2}, "mean_difference": 0.0475, "mean_absolute_difference_as_percent_of_the_mean_size": 22.5, "mean_absolute_difference_in_changes_between_members_as_percent_of_their_mean_size": 16.8}}}]}